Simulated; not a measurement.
{"formula": "ScMn2Sn2", "space_group": "I4/mmm", "property": "relaxed structure and formation energy", "method": {"name": "r²SCAN", "program": "dft", "known_error": "On magnetic metals in our tests, it missed measured formation enthalpies by 0.08 eV per atom and volumes by 2% on average. Its competing phases and elements may have used any of our builds. Put on one zero, their energies agreed within 0.13 meV per atom in nine of ten, but about one magnetic run in fifty ended in another state."}, "notes": ["The values with spin–orbit coupling rest on a further run, with no atom moved and the spins started along c. All the others leave it out.", "The hull is built from a list of measured and predicted phases of these elements, in the same method. Most of those were relaxed by a learned potential and then loosely by DFT, which in a few left the potential's cell as it was.", "In our tests the cohesive energies of 22 transition metals missed by 0.4 eV per atom on average, and a compound carries its elements' errors in proportion.", "The states at the Fermi level are averaged over about 0.1 eV.", "Our list of phases has no other structure of this formula, so none was compared.", "r²SCAN puts grey tin, the reference for Sn, about 0.1 eV per atom too far below white tin, the metal (against the real difference in Mehl et al., arXiv:2010.07168). So a metal's formation energy can be about 0.1 eV too high for each Sn atom, as our fit to measured intermetallics also finds, with a wide scatter. That changes its energy above the hull only where elemental Sn is a competing phase.", "r²SCAN can give a metal moments that are too large, or that the real one lacks, and can choose the wrong order.", "r²SCAN's large moments on Mn made several metals' volumes over 5% too large in our tests."], "values": {"formation_energy_eV_per_atom": -0.15, "energy_above_hull_meV_per_atom": 163, "cohesive_energy_eV_per_atom": 3.55, "band_gap_eV": 0.0, "states_at_fermi_level_per_eV_per_atom": 0.48, "unenhanced_sommerfeld_coefficient_mJ_per_K2_per_mol_of_atoms": 1.12, "density_g_per_cm3": 6.11, "volume_Å3_per_atom": 21.31, "magnetic_order": "ferromagnetic", "kind_of_order_is_decided_in_this_method": true, "net_moment_μB_per_formula_unit": 7.68, "formation_energy_with_spin_orbit_eV_per_atom": -0.151, "band_gap_with_spin_orbit_eV": 0.0, "states_at_fermi_level_with_spin_orbit_per_eV_per_atom": 0.47, "dimensions_of_bonding": 3, "is_polar": false, "nearest_neighbours_Å": {"Mn–Sn": 2.7, "Sc–Sn": 3.24}, "neighbours": {"Sc": "8 Sn at 3.24 Å and 8 Mn at 3.72 Å", "Mn": "4 Sn at 2.70 Å, 4 Mn at 2.94 Å and 4 Sc at 3.72 Å", "Sn": "4 Mn at 2.70 Å, 1 Sn at 2.72 Å and 4 Sc at 3.24 Å"}, "lowest_mixture_of_other_formulas": [{"formula": "ScSn", "space_group": "I4_1/amd", "share_of_atoms": 0.4, "formation_energy_eV_per_atom": -0.695, "structure_is_by_analogy": true}, {"formula": "Mn3Sn2", "space_group": "Pnma", "share_of_atoms": 0.333, "formation_energy_eV_per_atom": -0.062, "structure_is_from": "the Materials Project"}, {"formula": "Mn3Sn", "space_group": "Pm-3m", "share_of_atoms": 0.267, "formation_energy_eV_per_atom": -0.056, "structure_is_by_analogy": true}], "energy_above_that_mixture_meV_per_atom": 163}, "structure": {"cell": {"a": 4.157, "c": 12.336}, "sites": [["Sc", "2a", 0, 0, 0], ["Mn", "4d", 0, 0.5, 0.25], ["Sn", "4e", 0, 0, 0.3897]], "relaxed_in": "r²SCAN", "before_relaxation": {"source": "a guess, made by putting other elements into a known structure and scaling its cell", "space_group": "I4/mmm", "cell": {"a": 4.243, "c": 11.19}, "sites": [["Sc", "2a", 0, 0, 0], ["Mn", "4d", 0, 0.5, 0.25], ["Sn", "4e", 0, 0, 0.383]]}}, "notes_on_the_results": {"notes": ["DFT reaches this structure both by itself and after a learned potential has taken the relaxation's first steps. No distortion of lower symmetry was looked for, except any that an order of spins or orbitals brings, so the crystal may be unstable against one.", "The formation energy is relative to hcp Sc (ferromagnetic in r²SCAN, unlike the real metal; the moments lower that metal by about 40 meV per Sc atom), antiferromagnetic δ-Mn (lower in r²SCAN than its usual form) and grey Sn.", "The Mn₃Sn in the mixture lies 17 meV per atom below a measured form, which is in space group P6_3/mmc (COD 1522909)."]}, "run_times": {"relaxation_and_ground_state": ["The learned potential PET-OMat, first guess at the structure, which DFT may not use (5 atoms): 9 s on 4 vCPUs (AMD EPYC).", "r²SCAN single point, 18 runs (spin-polarised): from 6 s (5 atoms, 100 k-points) to 24 s (20 atoms, 72 k-points, light settings) on 4 vCPUs (AMD EPYC), summing to 3.6 min.", "r²SCAN single point, 7 runs (spin-polarised): from 8 s (10 atoms, 144 k-points, light settings) to 56 s (20 atoms, 288 k-points) on 16 vCPUs (AMD EPYC), summing to 2.6 min.", "r²SCAN relaxation, 3 runs (5 atoms, spin-polarised): from 10 s (147 k-points, 2 steps) to 22 s (400 k-points, 7 steps) on 4 vCPUs (AMD EPYC), summing to 44 s.", "r²SCAN relaxation, 4 runs (spin-polarised): from 20 s (10 atoms, 200 k-points, 5 steps) to 47 s (20 atoms, 120 k-points, 6 steps) on 16 vCPUs (AMD EPYC), summing to 1.9 min.", "r²SCAN single point with band energies (5 atoms, 1,152 k-points, bands at 184 k-points, spin-polarised): 14 s on 16 vCPUs (AMD EPYC).", "r²SCAN single point with density of states (5 atoms, 243 k-points, 1,944-point k-mesh for the density of states, spin-polarised): 18 s on 4 vCPUs (AMD EPYC).", "r²SCAN+SOC single point with density of states (5 atoms, 243 k-points, 1,944-point k-mesh for the density of states): 27 s on 16 vCPUs (AMD EPYC).", "Together these used 1.7 vCPU-hours."]}}